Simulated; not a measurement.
{"formula": "C20H10BF2N3S4", "space_group": "P-1", "property": "point defect", "of": {"defect": "B vacancy"}, "method": {"name": "r²SCAN+rVV10 supercell at one k-point, searched from several starting structures in PBEsol, corrected for its size, and set against HSE06's band edges", "program": "VASP 6.6.1, with our DFT code for the band edges and the permittivity, and pydefect 0.10.1 for the correction"}, "notes": ["Charges from +3 to −3 were calculated, in a supercell of 160 atoms whose images lie 12.6 Å apart. There, at one mean-value k-point, away from Γ, VASP relaxed 19 defect structures with PBEsol, and then, with r²SCAN+rVV10, the best at each charge that the defect held. A relaxation stops, often at its first step in the second functional, once it is predicted to gain under 4 meV more in the first or 8 meV in the second, and that gain is counted. One that runs out of steps may have up to 50 meV left. The size correction (after Kumagai and Oba) uses a static permittivity of 3.0 to 4.6 by axis.", "Only the nearest neighbours are listed, so longer bonds may be left out."], "caution": "Some of these results are doubtful; see the notes after them.", "structure": {"cell": {"a": 7.409, "b": 11.928, "c": 11.904, "alpha": 64.96, "beta": 84.01, "gamma": 77.34}, "sites": [["C", "2i", 0.049, 0.4396, 0.2525], ["C", "2i", 0.0779, 0.3853, 0.1658], ["C", "2i", 0.1231, 0.293, 0.0117], ["C", "2i", 0.2055, 0.4762, 0.2662], ["C", "2i", 0.2123, 0.9823, 0.7259], ["C", "2i", 0.2243, 0.1115, 0.6675], ["C", "2i", 0.2325, 0.5267, 0.3531], ["C", "2i", 0.2409, 0.3395, 0.5668], ["C", "2i", 0.2458, 0.4682, 0.4829], ["C", "2i", 0.2586, 0.9805, 0.2328], ["C", "2i", 0.2553, 0.3805, 0.1131], ["C", "2i", 0.2627, 0.931, 0.8476], ["C", "2i", 0.2793, 0.6564, 0.4268], ["C", "2i", 0.2842, 0.0379, 0.3081], ["C", "2i", 0.2887, 0.7834, 0.4037], ["C", "2i", 0.2813, 0.328, 0.0245], ["C", "2i", 0.2809, 0.1565, 0.7462], ["C", "2i", 0.2877, 0.2857, 0.69], ["C", "2i", 0.3149, 0.9636, 0.4339], ["C", "2i", 0.3161, 0.835, 0.4837], ["H", "2i", 0.0777, 0.5492, 0.6955], ["H", "2i", 0.0991, 0.2519, 0.9507], ["H", "2i", 0.1664, 0.9295, 0.6833], ["H", "2i", 0.2341, 0.0318, 0.1343], ["H", "2i", 0.2686, 0.8353, 0.9155], ["H", "2i", 0.2817, 0.1383, 0.2683], ["H", "2i", 0.3286, 0.3388, 0.7342], ["H", "2i", 0.3384, 0.0067, 0.4935], ["H", "2i", 0.34, 0.7749, 0.5811], ["H", "2i", 0.4074, 0.3165, 0.9728], ["B", "2i", 0.2491, 0.7742, 0.205], ["N", "2i", 0.2558, 0.6471, 0.3195], ["N", "2i", 0.2621, 0.8568, 0.2806], ["N", "2i", 0.2751, 0.5518, 0.5272], ["S", "2i", 0.0567, 0.6759, 0.8946], ["S", "2i", 0.1838, 0.2305, 0.5207], ["S", "2i", 0.324, 0.0375, 0.8917], ["S", "2i", 0.3892, 0.4442, 0.1715], ["F", "2i", 0.0902, 0.8173, 0.1383], ["F", "2i", 0.403, 0.7764, 0.1278]], "relaxed_in": "r²SCAN+rVV10", "starting_structure": "a measured one from the Crystallography Open Database"}, "values": {"stable_charges": null, "transition_levels": null, "formation_energy_with_fermi_level_at_valence_band_top_eV": null, "formation_energy_with_fermi_level_in_mid_gap_eV": null}, "ground_state": {"method": "r²SCAN+rVV10", "program": "our DFT code", "energy_above_hull_meV_per_atom": 246, "magnetic_order": "none"}, "notes_on_the_results": {"notes": ["The band edges are HSE06's, by our DFT code, 2.4 eV apart. Aligned by the mean electrostatic potential, HSE06's valence-band top lies 0.26 eV below r²SCAN+rVV10's, and its conduction-band bottom 0.35 eV above r²SCAN+rVV10's, whose gap is 1.78 eV with the supercell's settings. Unless it is said below, a deep level stays put while those edges move, so its depth changes by that edge's shift.", "The defect's levels aren't settled, since at a charge of +3 a run didn't finish or didn't settle.", "The study goes on without counting those runs of the defect, so none of the numbers below is settled. That leaves no calculated state at a charge of +3, though one there may be stable. It may lie far lower, so any formation energy below may be far too high, and any charge beyond those that were calculated is a guess. As the Fermi level rises through the gap, the defect's charge goes from 0 to −1. (0/−1) isn't settled: at a charge of 0, no state was found that holds its hole, but with a calculated band mass of 6 free-electron masses that would be bound too tightly for a hydrogen-like model. It isn't known whether the defect can turn positive.", "At a charge of −1, one F atom nearby moves 2.1 Å away from the site, and then has 1 C at 1.41 Å, while one other F atom moves 1.3 Å away from the site.", "Formation energy, not settled: 5.43 eV with the Fermi level in mid-gap (6.38 eV or less at the valence-band top and 4.24 eV at the conduction-band bottom), with a chemical potential, counted from the element at 0 K, of −2.08 eV for B, in equilibrium with elemental C, solid BN from the Materials Project, solid (NH₄)₂S₅ from the Materials Project, solid (NH₄)₂S from OQMD and solid CH₄ from the Materials Project. By these energies the crystal can't form from F₂, H₂ and N₂ at 1000 K and 1 bar (−1.09 eV for F, −0.71 eV for H and −1.03 eV for N), so, of the growths that its competing phases allow, the one that needs the least of those gases is taken, whether or not it is the best. These energies put the crystal 246 meV per atom above its competing phases of other formulas, so it is taken as level with them, which narrows the chemical potentials' range or fixes them.", "At a charge of +3 at least one starting structure didn't settle, or rearranged the whole cell, and is left out.", "These further numbers aren't settled. With a calculated band mass of 6 free-electron masses, a hydrogen-like model would bind the hole at a charge of 0 by roughly 5.8 eV, though it doesn't hold for so tight an orbit.", "The remaining notes are on the crystal's structure and ground state.", "In our tests on crystals of molecules, so narrow a gap in r²SCAN+rVV10 was typically 25 to 40% narrower than HSE06's, which may itself be too narrow."], "on_the_method": {"known_error": "This sort of defect wasn't checked systematically, but donors' levels deeper than 0.1 eV were 0.4 eV from measured ones on average, and anion vacancies' 0.6 eV; formation energies were 0.5 eV off for Schottky and Frenkel pairs, nearly all in halides, and a like calculation of neutral oxygen vacancies was 0.8 eV off."}}, "run_times": {"this_property": ["Our DFT code, r²SCAN single point, 2 runs (80 atoms): 18 s (45 k-points) and 25 s (12 k-points) on 16 vCPUs.", "Our DFT code, r²SCAN single point with band energies, 3 runs (80 atoms): from 16 s (24 k-points, bands at 4 k-points) to 48 s (12 k-points, bands at 45 k-points) on 16 vCPUs, summing to 1.7 min.", "Our DFT code, HSE06 single point with band energies (80 atoms, 8 k-points, bands at 2 k-points): 6.6 min on 32 vCPUs (Intel Xeon).", "Our DFT code, r²SCAN DFPT Γ-point phonons, permittivity and Born charges with their ground state (80 atoms, 24 k-points, further k-points of its own for the field's response): 16 min on 16 vCPUs (Intel Xeon).", "pydefect, finite-size charge corrections, 29 runs: 2 to 3 s each on 4 vCPUs, summing to 70 s.", "Its runs, timed or not, include those on the perfect crystal, and any on an element, but not those behind its hull of competing phases."]}}